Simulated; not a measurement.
{"formula": "Sr2CuGaO3S", "space_group": "P4/nmm", "property": "self-trapping of a carrier as a small polaron", "of": {"carrier": "hole"}, "method": {"name": "r²SCAN supercell at one k-point, searched from several distortions in PBEsol, with the carrier's self-interaction avoided by taking its energy from an orbital of the distorted, neutral cell and its forces from a run with a twentieth of it", "program": "VASP 6.6.1, with our DFT code for the permittivities", "known_error": "In 34 cases in oxides and halides, of which only three were free holes, it agreed with measurement on whether a carrier traps itself."}, "notes": ["A starting distortion around a single atom was calculated for Cu, S and O, and for no other element.", "Only a few of the crystal's bonds and sites were distorted, so a trap elsewhere isn't ruled out.", "The remaining notes are on the crystal's structure and ground state.", "r²SCAN puts Cu's and Ag's filled d levels too high, so such a compound's gap is typically 0.8 to 1.5 eV too narrow, and can close."], "structure": {"origin_choice": 2, "cell": {"a": 3.858, "c": 15.749}, "sites": [["Sr", "2c", 0.25, 0.25, 0.1843], ["Sr", "2c", 0.25, 0.25, 0.4133], ["Cu", "2a", 0.75, 0.25, 0], ["Ga", "2c", 0.25, 0.25, 0.6884], ["O", "2c", 0.25, 0.25, 0.5693], ["O", "4f", 0.75, 0.25, 0.2884], ["S", "2c", 0.25, 0.25, 0.9099]], "relaxed_in": "r²SCAN", "starting_structure": "a calculated one from the Materials Project"}, "values": {"trapping_energy_eV": 0.0}, "ground_state": {"method": "r²SCAN", "program": "our DFT code", "energy_above_hull_meV_per_atom": 15, "magnetic_order": "none"}, "notes_on_the_results": {"notes": ["The supercell has 128 atoms, and its images lie 10.9 Å apart. In that cell, at one mean-value k-point, away from Γ, VASP relaxed eight starting distortions with PBEsol, in which none bound the hole, and then the likeliest of them with r²SCAN. In r²SCAN, at that k-point, the undistorted cell's highest filled orbital is 65% on Cu and 34% on S, counting only what lies within spheres about the atoms.", "No self-trapped hole was found. From the likeliest starting structure it spread too far to count as localised in both functionals, even when the forces that it exerts on the atoms were artificially increased. So the trapping energy is given as 0. A large polaron, wider than the cell, isn't ruled out."]}, "run_times": {"this_property": ["Our DFT code, r²SCAN single point (16 atoms, 36 k-points): 10 s on 4 vCPUs (AMD EPYC).", "Our DFT code, r²SCAN DFPT Γ-point phonons, permittivity and Born charges with their ground state (16 atoms, 98 k-points, further k-points of its own for the field's response): 64 s on 16 vCPUs (AMD EPYC).", "pydefect, finite-size charge corrections: 6 s on 4 vCPUs (AMD EPYC)."]}}